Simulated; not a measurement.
{"formula": "Ag2HfTeO6", "space_group": "Fm-3m", "property": "refractive index and optical absorption", "method": {"name": "r²SCAN by independent particles, moved to HSE06's gap, without excitons, local fields, phonons or spin–orbit coupling", "program": "dft", "known_error": "In our tests on 54 crystals with direct gaps over 1.2 eV, it missed the refractive index measured below the gap by 3% on average, while Abbe numbers were about a quarter too high, and absorption near the edge was often only half the measured."}, "notes": ["If p, d or f levels of Te form a band edge, spin–orbit coupling mixes them, which can brighten a weak or forbidden transition, though not one that parity forbids.", "The onsets share the error of HSE06's gap. In our tests on nine compounds of Cu with an early transition metal, HSE06 was usually too wide, by 0.3 eV on average, and in two such oxides of Ag it was within 0.25.", "The remaining notes are on the crystal's structure and ground state.", "r²SCAN puts Cu's and Ag's filled d levels too high, so such a compound's gap is typically 0.8 to 1.5 eV too narrow, and can close."], "values": {"refractive_index_at_long_wavelengths": 2.04, "electronic_permittivity": 4.17, "refractive_index_at_589_nm": 2.08, "abbe_number": 37, "onset_of_direct_absorption_at_1_per_μm_eV": 4.57, "onset_above_band_gap_eV": 1.23, "onset_of_direct_absorption_at_10_per_μm_eV": 5.07, "direct_absorption_at_589_nm_per_μm": 0, "efficiency_of_an_ideal_solar_cell_0.5_μm_thick_by_direct_absorption_percent": 0.0}, "structure": {"cell": {"a": 7.931}, "sites": [["Ag", "8c", 0.25, 0.25, 0.25], ["Hf", "4a", 0, 0, 0], ["Te", "4b", 0.5, 0.5, 0.5], ["O", "24e", 0.2595, 0, 0]], "relaxed_in": "r²SCAN", "starting_structure": "a calculated one from the Alexandria database"}, "ground_state": {"method": "r²SCAN", "program": "dft", "energy_above_hull_meV_per_atom": 35, "magnetic_order": "none"}, "notes_on_the_results": {"notes": ["Every transition is moved up by 1.08 eV, which makes the least direct gap 3.69 eV, as in HSE06. The band gap in HSE06 is 3.34 eV, and without phonons nothing is absorbed between the two.", "The transition across r²SCAN's least direct gap, at Γ, is forbidden or nearly so: its Kane energy 2|p|²/m is under 0.01 eV. The first transition at that point whose mean Kane energy is 1 eV or more lies 1.33 eV higher.", "Direct absorption that is under 1 per μm, but can still matter in a thick piece, begins at the least direct gap of 3.69 eV.", "Up to 11 eV, the mean ε₂, smoothed by 0.1 eV, has peaks of 5.4 at 7.5 eV, 4.4 at 8.9 eV and 6.0 at 10.2 eV."]}, "run_times": {"this_property": ["HSE06 single point (10 atoms, 4×4×4 k-mesh): 12 s on 16 vCPUs (Intel Xeon).", "r²SCAN single point with independent-particle optics (10 atoms, 5×5×5 k-mesh, 92 bands, k·p interpolation between the k-points): 31 s on 4 vCPUs (Intel Xeon).", "r²SCAN single point with independent-particle optics (10 atoms, 5×5×5 k-mesh, 1 k-point for the optics, 21 empty bands): 10 s on 4 vCPUs (Intel Xeon).", "Together these used 5.9 vCPU-minutes."]}}